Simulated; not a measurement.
{"formula": "Ba2CuZnO4", "space_group": "P4/mmm", "property": "magnetic ground state among collinear orders", "method": {"name": "r²SCAN", "program": "dft", "known_error": "On insulators without a U in our tests, it told rightly whether a magnet has a net moment or is an antiferromagnet in 124 of 135, missed measured ordered moments by 0.4 μB on average, and gave an order to 9 of 22 that really have none. Its competing phases and elements may have used any of our builds. Put on one zero, their energies agreed within 0.13 meV per atom in nine of ten, but about one magnetic run in fifty ended in another state."}, "notes": ["The moments are spins alone, and a site's is that within a sphere whose radius is about 0.4 of its atom's shortest bond."], "caution": "Some of these results are doubtful; see the notes after them.", "structure": {"cell": {"a": 3.884, "c": 9.271}, "sites": [["Ba", "2g", 0, 0, 0.2036], ["Cu", "1c", 0.5, 0.5, 0], ["Zn", "1d", 0.5, 0.5, 0.5], ["O", "2f", 0, 0.5, 0], ["O", "2h", 0.5, 0.5, 0.3117]], "relaxed_in": "r²SCAN", "starting_structure": "a calculated one from the Alexandria database"}, "values": {"magnetic_order": "antiferromagnetic", "kind_of_order_is_decided_in_this_method": true, "net_moment_μB_per_formula_unit": 0.0, "site_moments_μB": {"Cu": [0.48, -0.48]}, "list_of_orders": [{"order": "the ground state's order (spins opposed in all of the Cu–Cu pairs at 3.88 Å and all at 9.30 Å)", "energy_meV_per_magnetic_atom": -58}, {"order": "spins opposed in all of the Cu–Cu pairs at 3.88 Å and none at 9.30 Å", "energy_meV_per_magnetic_atom": -58}, {"order": "no moments", "energy_meV_per_magnetic_atom": -1.8}, {"order": "parallel spins (0.1 μB on Cu)", "energy_meV_per_magnetic_atom": 0}]}, "ground_state": {"method": "r²SCAN", "program": "dft", "energy_above_hull_meV_per_atom": 81}, "notes_on_the_results": {"notes": ["By their coarse meshes of k-points, the list's energies can be several meV off.", "Spins are opposed in all of the Cu–Cu pairs at 3.88 Å and in none at 5.49 Å. The spins form alternating (111) layers, 2.6 Å apart. The pairs that O bridges at over 140° are Cu–O–Cu at 3.88 Å (180°), all opposed.", "This is the lowest state found from nine collinear starts. The list's distances and energies, per Cu, are from rougher runs with fewer k-points, on the structure relaxed from parallel spins. With the two compared states relaxed and with the full k-points, this state lies 54 meV per Cu below the state without moments. In the list, the states at −1.8 and 0 are metals.", "Without a U, the gap in r²SCAN of a compound with moments on an open d shell can be several times too narrow."]}}